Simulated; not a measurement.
{"formula": "Pb2Bi2Te5", "space_group": "P-3m1", "property": "surface energy and work function", "of": {"face": "(1 0 -1 1)", "terminations": ["Te, with Te at 0.51 Å and Te at 0.92 Å beneath it as cut", "Te, with Te at 0.42 Å and Pb at 0.77 Å beneath it as cut"]}, "method": {"name": "r²SCAN+rVV10 on a slab", "program": "dft", "known_error": "In our r²SCAN tests, work functions were 0.2 eV too low on average and up to 0.7 (37 faces of 16 crystals), and five elements' mean surface energies within 21% of measurement; compounds' are untested."}, "notes": ["The surface stress is rough: in our test on one face of a metal, it went from 0.8 to 1.9 N/m with the mesh and the thickness.", "Layers, chains or molecules can stay where the learned potential left them, with forces under the limit, so the outer atoms' moves are unsure.", "The cut breaks 6.0 Bi–Te (3.07 to 3.26 Å) and 2.4 Pb–Te (3.02 Å) bonds per nm², besides 4.8 Pb–Te (3.61 Å) contacts, for the two new faces together.", "The slab's two sides differ, so its energy and stress are their means, and any pair of numbers is in the order of the terminations.", "The slab is bare and stoichiometric. A learned potential (PET-OMat) chose its cut and starting positions, from which r²SCAN+rVV10 relaxed it, with its middle held. A reconstruction may have been missed, and no other thickness was tried.", "The values leave out spin–orbit coupling."], "caution": "The crystal's structure or ground state is in some doubt; see the notes after the results.", "structure": {"cell": {"a": 4.455, "c": 18.454}, "sites": [["Pb", "2c", 0, 0, 0.3368], ["Bi", "2d", "1/3", "2/3", 0.1081], ["Te", "1a", 0, 0, 0], ["Te", "2d", "1/3", "2/3", 0.4227], ["Te", "2d", "1/3", "2/3", 0.8005]], "relaxed_in": "r²SCAN+rVV10", "starting_structure": "a calculated one from the Materials Project", "slab": {"atoms": 27, "thickness_A": 11.3, "surface_cell": {"a": 4.45, "b": 18.98, "gamma": 83.3}}}, "values": {"mean_surface_energy_J_per_m2": 0.55, "work_function_eV": [4.91, 4.38], "mean_tensile_surface_stress_averaged_over_directions_N_per_m": 0.8, "outer_atoms_move_out_from_slab_middle_A": [{"Te": -0.01}, {"Te": 0.04}]}, "ground_state": {"method": "r²SCAN+rVV10", "program": "dft", "energy_above_hull_meV_per_atom": 68, "magnetic_order": "none"}, "notes_on_the_results": {"notes": ["Another cut of this face gives 0.51 J/m², as the mean of its two sides.", "Another cut of this face gives 0.55 J/m².", "The remaining notes are on the crystal's structure and ground state.", "Another structure of this formula, one from Alexandria in space group P-3m1 too but with its atoms arranged differently, lies 60 meV per atom below the crystal.", "The ground state's bands, in r²SCAN+rVV10, touch or overlap only slightly, and that functional can close a real gap.", "Spin–orbit coupling takes the ground state's density of states at the Fermi level from 0.07 to 0.04 per eV per atom."]}, "run_times": {"this_property": ["The learned potential PET-OMat, first guess at the structure, which DFT may not use (9 atoms): 8 s on 4 vCPUs (AMD EPYC).", "The learned potential PET-OMat, screening and relaxations of candidate slabs, 3 runs (at most 128 atoms): from 73 s (1 face) to 6.3 min (14 faces) on 16 vCPUs (AMD EPYC), summing to 8.8 min.", "r²SCAN+rVV10 relaxation in a fixed cell, 7 runs (cell with vacuum): from 8 s (9 atoms, 81 k-points, 4 steps) to 3.7 min (54 atoms, 9 k-points, 14 steps) on 16 vCPUs (AMD EPYC), summing to 9.6 min.", "r²SCAN+rVV10 single point, 2 runs (9 atoms, 169 k-points, cell with vacuum): 15 to 23 s each on 4 vCPUs (AMD EPYC).", "r²SCAN+rVV10 single point, 10 runs: from 12 s (9 atoms, 676 k-points) to 2.2 min (54 atoms, 26 k-points, cell with vacuum) on 16 vCPUs (AMD EPYC), summing to 11 min.", "r²SCAN+rVV10 single point with band energies (9 atoms, 169 k-points, bands at 16 k-points, cell with vacuum): 12 s on 16 vCPUs (AMD EPYC).", "Together these used 7.9 vCPU-hours.", "These runs were for 7 cuts of its faces together."]}}